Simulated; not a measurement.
{"formula": "Li2SnN2", "space_group": "P-3m1", "property": "orbital make-up of the electronic states", "method": {"name": "r²SCAN, with Löwdin's projections of the states", "program": "our DFT code", "known_error": "In our tests on 61 crystals, our DFT code and VASP agreed within 0.05 eV on a centre and 1 point on a share nine times in ten, but another choice of orbitals often changes a share by 10 to 60% of itself, and typically moves a centre by 0.1 eV, or by 0.3 for an early metal's d and 0.7 for a metal's p."}, "notes": ["Our DFT code projects the states on free atoms' orbitals, made orthogonal by Löwdin's method, and our own script averages over energy, so counts and shares are approximate.", "A shell's centre is the mean energy of the middle 80% of its filled states, over all its element's atoms, and its marks are the means around their 10% and 90% points. Its count includes its share of the bonds, so a formally empty shell has one too.", "What a shell has below the lowest energy that is counted, as in the 2s bands of N, O and F, is left out, so its count can be short.", "Energies are from the valence-band top, and states are counted down to −12 eV, or −17 for Sn 5s. A shell may have gaps between its marks, so its centre is a mean and needn't be a level. Weight in a distant band can pull a mark far out, and the centre too.", "The shares of the highest filled and the lowest empty state are means over any states that are degenerate with them. Those within 0.3 eV can differ, since a flatter band nearby can outweigh that state.", "These states are calculated without spin–orbit coupling, which would split Sn 5p.", "The remaining notes are on the crystal's structure and ground state.", "The gap in r²SCAN is typically 20 to 30% too narrow, by our tests."], "caution": "Some of these results are doubtful; see the notes after them.", "values": {"filled_shells": {"Sn 5s": {"electrons_per_atom": 1.0, "centre_eV": -7.41, "lower_mark_eV": -15.0, "upper_mark_eV": -5.0}, "Sn 5p": {"electrons_per_atom": 1.2, "centre_eV": -3.25, "lower_mark_eV": -4.7, "upper_mark_eV": -1.6}, "N 2p": {"electrons_per_atom": 4.5, "centre_eV": -1.97, "lower_mark_eV": -5.2, "upper_mark_eV": -0.4}}, "shares_within_0.3_eV_of_the_valence_band_top_percent": {"N 2p": 96, "the rest": 4}, "shares_within_0.3_eV_of_the_conduction_band_bottom_percent": {"N 2p": 18, "Sn 5s": 14, "the rest": 68}, "shares_of_the_highest_filled_state_percent": {"N 2p": 97, "the rest": 3}, "shares_of_the_lowest_empty_state_percent": {"Sn 5s": 14, "N 2p": 12, "the rest": 74}}, "structure": {"cell": {"a": 3.257, "c": 5.437}, "sites": [["Li", "2d", "1/3", "2/3", 0.3793], ["Sn", "1a", 0, 0, 0], ["N", "2d", "1/3", "2/3", 0.7742]], "relaxed_in": "r²SCAN", "starting_structure": "a calculated one from the Materials Project"}, "ground_state": {"method": "r²SCAN", "program": "our DFT code", "energy_above_hull_meV_per_atom": 0, "magnetic_order": "none"}, "notes_on_the_results": {"notes": ["The rest of the states lies in shells that aren't named, such as most elements' outer s, or in no orbital, as between the atoms. At the conduction-band bottom it is so large that the named shells are a poor description. Most metals' empty p shells aren't projected on, so their neighbours' counts and shares take in part of that weight."]}, "run_times": {"this_property": ["Our DFT code, r²SCAN single point with density of states (5 atoms, 405 k-points, 4,000-point k-mesh for the density of states): 14 s on 4 vCPUs (Intel Xeon)."]}}